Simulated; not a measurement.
{"formula": "RuZn2Ga", "space_group": "P2_1/m", "property": "Mössbauer parameters", "of": {"nucleus": "99Ru"}, "method": {"name": "r²SCAN", "program": "dft", "known_error": "In our tests its isomer shifts missed 11 measured ones by 0.06 mm/s on average, of a range of 1.9."}, "notes": ["The parameters are for atoms at rest. Velocities are for the γ ray of 89.4 keV. The coupling is eQVzz, for the excited level's tabulated quadrupole moment Q of +231 mb (Stone, IAEA, INDC(NDS)-0833, 2021).", "The isomer shift is against Ru metal, from the density at the nucleus by a straight line that is fitted to the measured shifts of 11 sites. Four of those are complex ions, which we calculated in salts of our own choice. We haven't compared this nucleus's calculated couplings with measured ones."], "values": {"sites": {"Ru": {"isomer_shift_mm_per_s": -0.58, "quadrupole_coupling_mm_per_s": 0.08, "Vzz_1e21_V_per_m2": 1.04, "asymmetry": 0.28, "Vzz_axis": "along a"}}}, "structure": {"cell": {"a": 4.993, "b": 4.204, "c": 5.286, "beta": 95.07}, "sites": [["Ru", "2e", 0.1703, 0.25, 0.1865], ["Zn", "2e", 0.1155, 0.25, 0.6791], ["Zn", "2e", 0.6327, 0.25, 0.5135], ["Ga", "2e", 0.6639, 0.25, 0.0223]], "relaxed_in": "r²SCAN", "starting_structure": "a calculated one from the Alexandria database"}, "ground_state": {"method": "r²SCAN", "program": "dft", "energy_above_hull_meV_per_atom": 48, "magnetic_order": "none"}, "notes_on_the_results": {"notes": ["By Löwdin's projections, Ru's d orbitals hold 7.85 electrons, and dxy + dx²−y² − (dxz + dyz)/2 − dz² is +0.12, with z along the axis of Vzz. These counts move charge from anions to cations, so they compare only between sites with like neighbours, and to about 0.03 electron. A positive imbalance makes Vzz more positive, but uneven p orbitals, which aren't counted, often outweigh it."]}, "run_times": {"this_property": ["r²SCAN single point with electric field gradients, 2 runs (8 atoms): 24 s (1,680 k-points) and 33 s (3,536 k-points) on 16 vCPUs (AMD EPYC).", "r²SCAN single point (8 atoms, 784 k-points): 20 s on 16 vCPUs (AMD EPYC).", "Together these used 21 vCPU-minutes."]}}